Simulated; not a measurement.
{"formula": "Ge", "space_group": "Fd-3m", "property": "a dopant's or impurity's charge states, levels and formation energy", "of": {"defect": "interstitial H"}, "series": ["Guests between the atoms in Ge (Fd-3m)", "H between the atoms in different crystals"], "results": {"r²SCAN": {"method": {"name": "r²SCAN supercell at one k-point, searched from several starting structures in PBEsol, corrected for its size, and set against HSE06's band edges, with the energies of the states that are stable or nearly so from a larger supercell of 128 atoms at four k-points", "program": "VASP 6.6.1 for the supercells and the alignment of the band edges, and our DFT code for the host's permittivities, gap in HSE06 and competing phases, with our own scripts for the search, the relaxations and the size correction", "known_error": "As it's run here, 10 levels of interstitial hydrogen were 0.07 eV from measured ones on average, or 25% of their mean depth, and mostly too deep. For impurities of all sorts it missed our pass mark in Ge, since it lacked over a fifth of the levels and it often mistook the change from one guest to another: 29 levels were 24% of the gap off on average, and mostly too high. The tests of the method as it's run here weren't blind: the calculation, and our rules for which values count, were refined after results on those cases had been seen, though nothing was fitted to them. With earlier builds and no larger supercell, a blind test passed our mark on hydrogen in eight semiconductors, whose depths were 0.07 eV from measured ones on average (17% of the mean depth). Formation energies were checked only for 8 interstitial 3d metals in Si, and were 0.43 eV (16%) from measured ones on average, and mostly too low.", "formation_energies": "They are VASP's, all lowered by 0.02 eV, which is our DFT code's difference from it on single points at a charge of +1, each with its own elements. That is because VASP's PAW files here are lighter."}, "values": {"host_band_gap_in_HSE06_eV": 0.76, "stable_charges": [1, -1], "transition_levels": [{"charges": "+1/-1", "above_valence_band_eV": 0.42, "below_conduction_band_eV": 0.34}], "formation_energy_with_fermi_level_at_valence_band_top_eV": {"+1": 1.87, "0": 2.48, "-1": 2.72}, "formation_energy_with_fermi_level_in_mid_gap_eV": 2.25, "growth_for_these_energies": {"favours_the_defect": "most", "chemical_potentials_from_elements_at_0_K_eV": {"H": -0.71}, "in_equilibrium_with": ["H₂ gas at 1000 K and 1 bar"]}, "capture_of_a_carrier": {"charge_before": 0, "captures": "electron", "zero_phonon_line_eV": 0.52, "relaxation_energy_eV": null, "mean_phonon_energy_meV": null, "huang_rhys_factor": null, "classical_barrier_to_nonradiative_capture_eV": null, "emission_peak_if_radiative_eV": null, "emission_width_at_300_K_eV": null}}, "bader_charges": {"method": "Bader's partition of r²SCAN's density in our DFT code, on VASP's structures and spins, in units of e. They are usually much smaller than formal charges.", "by_the_cell's_charge": {"+1": {"guest": -0.41, "nearest_neighbours": [{"element": "Ge", "count": 2, "mean_charge": 0.23, "in_the_perfect_crystal": 0.0}]}, "−1": {"guest": -0.42, "nearest_neighbours": [{"element": "Ge", "count": 1, "mean_charge": 0.29, "in_the_perfect_crystal": 0.0}]}}}, "second_code": {"method": "Our DFT code repeated the stable states in r²SCAN as single points on VASP's structures and spins, with its own PAW files and its own energies of the elements. It then searched each for a lower electronic state, with the spin free and the atoms held. The structures, the band edges, any change in a larger supercell and any hydrogen-like estimate are taken from the first calculation, so those aren't checked.", "levels_above_valence_band": {"(+1/−1)": {"VASP_eV": 0.42, "dft_eV": 0.42, "difference_as_percent_of_the_gap": 0.3}}, "formation_energy_from_the_elements_in_mid_gap": {"VASP_eV": 1.56, "dft_eV": 1.54, "difference_as_percent": -1.2}, "search_by_charge": {"+1": "It found no state more than 0.05 eV lower.", "−1": "It found no state more than 0.05 eV lower."}}}, "HSE06": {"method": {"name": "HSE06 supercell at one k-point, with the atoms relaxed from where r²SCAN left them after a search in PBEsol, and corrected for its size, with r²SCAN's changes of energy in a larger supercell of 128 atoms at four k-points", "program": "Our DFT code, after the semilocal runs in VASP 6.6.1, with our own scripts for the search, the relaxations and the size correction", "known_error": "As it's run here, 10 levels of interstitial hydrogen were 0.06 eV from measured ones on average, or 23% of their mean depth. For impurities of all sorts it missed our pass mark in Ge, since it lacked over a fifth of the levels and it often mistook the change from one guest to another: 30 levels were 24% of the gap off on average, and mostly too high. The tests of the method as it's run here weren't blind: the calculation, and our rules for which values count, were refined after results on those cases had been seen, though nothing was fitted to them. With an earlier build of VASP, no larger supercell and the atoms held, a blind test passed our mark on hydrogen in eight semiconductors, whose depths were 0.09 eV from measured ones on average (20% of the mean depth)."}, "values": {"host_band_gap_eV": 0.76, "stable_charges": [1, -1], "transition_levels": [{"charges": "+1/-1", "above_valence_band_eV": 0.45, "below_conduction_band_eV": 0.31}]}}, "DD-RSH-CAM": {"method": {"name": "DD-RSH-CAM supercell at one k-point, with the atoms relaxed from where r²SCAN left them after a search in PBEsol, and corrected for its size, with r²SCAN's changes of energy in a larger supercell of 128 atoms at four k-points", "program": "Our DFT code, after the semilocal runs in VASP 6.6.1, with our own scripts for the search, the relaxations and the size correction", "known_error": "As it's run here, 10 levels of interstitial hydrogen were 0.18 eV from measured ones on average, or 67% of their mean depth, and mostly too deep. We count that as a miss. For impurities of all sorts it missed our pass mark in Ge, since it lacked over a fifth of the levels and it often mistook the change from one guest to another: 30 levels were 23% of the gap off on average, and mostly too high. The tests of the method as it's run here weren't blind: the calculation, and our rules for which values count, were refined after results on those cases had been seen, though nothing was fitted to them. With an earlier build of VASP, no larger supercell and the atoms held, a blind test passed our mark on hydrogen in eight semiconductors, whose depths were 0.13 eV from measured ones on average (29% of the mean depth)."}, "values": {"host_band_gap_eV": 0.71, "stable_charges": [1, -1], "transition_levels": [{"charges": "+1/-1", "above_valence_band_eV": 0.35, "below_conduction_band_eV": 0.36}]}}}, "agreement": "The functionals r²SCAN, HSE06 and DD-RSH-CAM agree that this defect can turn positive (a donor level) or negative (an acceptor level), and that it is stable at a charge of +1 and −1. A level counts here however deep it is, and needn't dope the crystal. The one level that can be compared is (+1/−1): r²SCAN, HSE06 and DD-RSH-CAM put it 55%, 59% and 49% of the way up their gaps, and differ by 10% of the gap. These results aren't independent: the hybrids start from r²SCAN's structures and spins, or from each other's, and try no other charge, and r²SCAN takes HSE06's band edges.", "formation_energy_from_the_elements_in_mid_gap": {"about": "The guest comes from its element at 0 K, and any atom that it replaces returns to its own, so no compound limits their chemical potentials. The Fermi level is in the middle of HSE06's gap, and each method has its own lowest charge there. The elements have r²SCAN's structures and magnetic orders in each method, but for weak moments and moves worth under 0.05 eV, and any change that r²SCAN found in a larger supercell is added in each. Unless it's noted otherwise, the r²SCAN and rev-vdW-DF2 values are VASP's, shifted by our DFT code's difference from it on single points in r²SCAN. The HSE06 value comes from the same code and supercells as its levels, with no dispersion forces. The rev-vdW-DF2 value comes from single points in VASP on r²SCAN's structures and spins, at each charge within 0.5 eV of the lowest in r²SCAN. HSE06's and rev-vdW-DF2's formation energies haven't been checked against measurements. The charge in mid-gap is +1 in r²SCAN, +1 in HSE06, −1 in rev-vdW-DF2.", "r²SCAN": {"program": "VASP, shifted towards our DFT code", "charge": 1, "energy_eV": 1.54}, "HSE06": {"program": "our DFT code", "charge": 1, "energy_eV": 1.56, "by_charge_with_fermi_level_at_valence_band_top_eV": {"+1": 1.18, "−1": 2.08}}, "rev-vdW-DF2": {"program": "VASP, shifted towards our DFT code", "charge": -1, "energy_eV": 1.41}, "agreement": {"on_the_sign": "they agree", "spread_eV": 0.15, "spread_as_percent_of_the_mean_size": 10}}, "explaining_quantities": {"about": "These are for the first supercell, and the charges that came out stable, except those whose energy is only an estimate. Each functional relaxes from the last one's structure, and stops once it's predicted to gain under 8 meV more (16 in r²SCAN, after its first step), so distances may be a few hundredths of an Å off its own minimum, or still the last one's. One k-point can split bonds that should be equal, by as much as 6% for a soft centre in a narrow gap, and so a splitting of that size doesn't show a real distortion. A guest's move off its site may be false too. Orbitals are Kohn–Sham ones at the supercell's one k-point, which misses the band edges, and count from that functional's own valence-band top with no correction for the cell's charge, so they aren't transition levels. The nearest atoms needn't all be bonded.", "host_band_edges_on_r²SCAN's_structure_with_the_mean_potentials_aligned": {"r²SCAN": {"valence_band_top_eV": 0.0, "conduction_band_bottom_eV": 0.39}, "HSE06": {"valence_band_top_eV": -0.14, "conduction_band_bottom_eV": 0.62}}, "host_static_permittivity_in_r²SCAN_principal_values": [17.6, 17.6, 17.6], "r²SCAN": {"moments_and_shares": "within VASP's atomic spheres", "by_charge": {"+1": {"nearest_atoms_Å": {"Ge": [1.63, 1.64, 3.11, 3.12]}, "largest_move_of_a_host_atom_Å": 0.4, "the_cell's_moment_μB": 0, "highest_filled_orbital": {"eV": -0.31, "percent_on_the_guest": 0}, "lowest_empty_orbital": {"eV": 0.6, "percent_on_the_guest": 2}}, "-1": {"nearest_atoms_Å": {"Ge": [1.64, 2.48, 2.49, 2.72]}, "largest_move_of_a_host_atom_Å": 0.58, "the_cell's_moment_μB": 0, "highest_filled_orbital": {"eV": -0.19, "percent_on_the_guest": 0}, "lowest_empty_orbital": {"eV": 1.08, "percent_on_the_guest": 0}}}}, "HSE06": {"moments_and_shares": "Hirshfeld's and Voronoi's, in our DFT code", "by_charge": {"+1": {"nearest_atoms_Å": {"Ge": [1.66, 1.66, 3.12, 3.13]}, "largest_move_of_a_host_atom_Å": 0.43, "the_cell's_moment_μB": 0, "highest_filled_orbital": {"eV": -0.38, "percent_on_the_guest": 1}, "lowest_empty_orbital": {"eV": 1.01, "percent_on_the_guest": 10}}, "-1": {"nearest_atoms_Å": {"Ge": [1.68, 2.47, 2.47, 2.76]}, "largest_move_of_a_host_atom_Å": 0.59, "the_cell's_moment_μB": 0, "highest_filled_orbital": {"eV": -0.28, "percent_on_the_guest": 0}, "lowest_empty_orbital": {"eV": 1.46, "percent_on_the_guest": 1}}}}, "DD-RSH-CAM": {"moments_and_shares": "Hirshfeld's and Voronoi's, in our DFT code", "by_charge": {"+1": {"nearest_atoms_Å": {"Ge": [1.65, 1.66, 3.12, 3.12]}, "largest_move_of_a_host_atom_Å": 0.43, "the_cell's_moment_μB": 0, "highest_filled_orbital": {"eV": -0.34, "percent_on_the_guest": 1}, "lowest_empty_orbital": {"eV": 0.89, "percent_on_the_guest": 10}}, "-1": {"nearest_atoms_Å": {"Ge": [1.7, 2.46, 2.46, 2.76]}, "largest_move_of_a_host_atom_Å": 0.6, "the_cell's_moment_μB": 0, "highest_filled_orbital": {"eV": -0.24, "percent_on_the_guest": 0}, "lowest_empty_orbital": {"eV": 1.34, "percent_on_the_guest": 1}}}}}, "structure": {"host": {"relaxed_in": "r²SCAN", "relaxed_by": "our DFT code", "origin_choice": 2, "cell": {"a": 5.676}, "sites": [["Ge", "8a", 0.125, 0.125, 0.125]], "starting_structure": "a measured one from the Crystallography Open Database"}, "defect_in_r²SCAN": {"supercell_vectors_Å": [[8.515, -8.515, 0.0], [8.515, 0.0, 8.515], [0.0, -8.515, 8.515]], "the_16_nearest_atoms_from_the_guest_by_charge_Å": {"+1": [["Ge", 0.9, -1.01, -0.91], ["Ge", -0.97, 0.84, 1.01], ["Ge", 2.16, 0.66, -2.14], ["Ge", -2.23, 2.09, -0.66], ["Ge", 0.71, 2.09, 2.25], ["Ge", 2.13, -2.26, 0.78], ["Ge", -0.8, -2.27, -2.12], ["Ge", -2.21, -0.86, 2.23], ["Ge", -0.73, 3.45, -2.07], ["Ge", 0.66, 2.04, -3.5], ["Ge", 2.09, 3.46, 0.75], ["Ge", 3.52, 2.04, -0.64], ["Ge", -3.59, 0.6, -2.07], ["Ge", -2.17, -0.79, -3.5], ["Ge", 3.51, -0.78, 2.18], ["Ge", 2.09, 0.61, 3.61]], "-1": [["Ge", 0.88, 0.88, 1.06], ["Ge", 1.2, -1.65, -1.42], ["Ge", -1.66, 1.21, -1.42], ["Ge", 2.7, -0.28, -0.04], ["Ge", -0.28, 2.71, -0.04], ["Ge", -1.69, -1.69, 1.47], ["Ge", -0.21, -0.2, -2.8], ["Ge", -0.26, -0.26, 2.89], ["Ge", -0.23, -3.04, 0.04], ["Ge", -3.05, -0.22, 0.04], ["Ge", 2.42, 2.43, 2.7], ["Ge", 4.06, 1.2, -1.44], ["Ge", 1.2, 4.07, -1.43], ["Ge", 1.2, 1.2, -4.25], ["Ge", 4.09, -1.63, 1.42], ["Ge", -1.63, 4.09, 1.43]]}}}, "notes": {"on all the methods": ["Charges from +1 to −1 were calculated, in a supercell of 54 atoms whose images lie 12.0 Å apart. There, at one mean-value k-point, away from Γ, VASP relaxed 50 defect structures with PBEsol, and then, with r²SCAN, the best at each charge that the defect held. A relaxation stops, often at its first step in the second functional, once it is predicted to gain under 4 meV more in the first or 8 meV in the second (16 after its first step), and that gain is counted. One that runs out of steps may have up to 50 meV left. The size correction (after Kumagai and Oba) uses a static permittivity of 17.6. Across a direct gap of only 0.35 eV that permittivity may be too large, and so the correction too small. Of the structures in PBEsol, 36 began from random places, at charges of +1, 0 and −1, and ten of these came to no usable end. Where PBEsol left other forms near the best there, the lowest few were relaxed in r²SCAN too. Last, four in PBEsol began from the best structure of a nearby charge. That stage found no clearly lower state that is counted. Since the first supercell's size can decide between close structures, two more of them, at a charge of +1, were relaxed in r²SCAN in a larger one too. No clearly lower state came of that.", "Only the nearest neighbours are listed, so longer bonds may be left out.", "Every value leaves out spin–orbit coupling, which in r²SCAN narrows the host's gap by 0.09 eV (26%).", "The host was relaxed with its symmetry kept. On a coarser k-mesh that both codes took, VASP's gap with the supercell's PAW files differs from our DFT code's in HSE06 by −0.033 eV (−4.3%), and in DD-RSH-CAM by −0.028 eV (−4.0%).", "DD-RSH-CAM's share of exact exchange comes from the electronic permittivity in r²SCAN, and wasn't made self-consistent. Fitted to the screening in the random-phase approximation on r²SCAN's bands, its inverse range is 1.20 Å⁻¹.", "On r²SCAN's lattice Ge's conduction-band bottom lies at Γ in r²SCAN, and in HSE06 the valleys at Γ and L are level to within 0.01 eV. A shallow donor's estimate takes the mass at Γ, which is much lighter, so it is too shallow.", "The search can still miss a lower structure. In 91 settled defects of a random sample, twelve further random starting structures at each charge that they held lowered the least energy at some Fermi level by over 0.1 eV in 11, in r²SCAN's first supercell. The median of those falls was 0.4 eV (17% of the gap), and the largest 1.9 eV. Counting unstable charges too, 27 of 424 states fell by over 0.1 eV. This record's values include no such further random structures.", "To scale any error here, 0.1 eV is 13% of this crystal's gap in HSE06. The tests and other runs of ours that the methods' notes cite mostly used earlier builds of the programs."], "on r²SCAN": ["Aligned by the mean electrostatic potential, HSE06's valence-band top lies 0.14 eV below r²SCAN's, and its conduction-band bottom 0.23 eV above r²SCAN's, whose gap is 0.39 eV with the supercell's settings. Unless it is said below, a deep level stays put while those edges move, so its depth changes by that edge's shift.", "With r²SCAN, VASP also relaxed the states that are stable or nearly so in a larger supercell, of 128 atoms whose images lie 16.1 Å apart, and corrected them likewise. That changed their energies by +0.06 eV at +1, +0.04 eV at 0 and +0.03 eV at −1. In that cell they and the perfect crystal were last relaxed with four k-points in place of one, which by itself changed their energies by up to 0.04 eV. But at 0 the run with four can't be used, as it didn't finish, moved the far atoms too or brought one of the defect's levels into a band. So the energy there is less sure, and takes that change from the nearest charge that has its own. The results include those changes, while the structures and the relaxation that follows a capture are the first cell's. Any other charge takes the change of the nearest one that was repeated. Counting from the valence-band top, the first cell alone gave (+1/−1) at 0.43 eV.", "The level (+1/−1) takes more than one electron at once (negative U), and there the charge 0 lies 0.18 eV higher.", "At a charge of +1, it has 2 Ge at 1.63 Å. At a charge of −1, it has 1 Ge at 1.64 Å.", "At a charge of 0 the defect can capture an electron from the conduction-band bottom, which frees 0.52 eV. The atoms then rearrange, by 7.9 amu^½ Å in mass-weighted distance. An atom moves by 1.5 Å or more, even to the nearest copy of the final structure. Any error in HSE06's gap passes into these energies. The two charges' structures weren't found in matching places and orientations, and copies that are alike in the crystal can differ in energy in this supercell at its one k-point. So the final state was relaxed again from its copy nearest the initial structure, and ended 0.05 eV higher. This capture is at the level (0/−1), 0.24 eV above the valence-band top and 0.52 eV below the conduction-band bottom. That isn't among the levels above, since the state at a charge of 0 misses being stable by 0.18 eV where it comes nearest. In that state, with one unpaired electron and 65% of the atoms' spin on two Ge, it has 2 Ge at 1.66 Å. With the atoms held, the captured electron's level lies near its band as the supercell's own run has that, which needn't be at the edge from which these energies count. So it may be mixed with that band's states, which would weaken the forces, and the relaxation energy, the phonons' energy, the Huang–Rhys factor, the barrier and any emission aren't settled. One pair of parabolas doesn't describe so long a move, so the phonons' energy, the Huang–Rhys factor and the barrier can't be trusted. In our tests of an earlier version of this method in GaN, emission peaks were 0.15 to 0.9 eV too low, or 4 to 26% of its gap. This capture's relaxation rests on one k-point in the first supercell, and has no usable check on more. ", "H₂ is taken as no richer than at 1000 K and 1 bar, and all else is at 0 K.", "The chemical potentials rest on energies at 0 K in r²SCAN, by our DFT code, of the elements, the host and any competing phases, each relaxed within its symmetry and searched for lower magnetic states in small cells. Those phases were picked from lists of known and predicted crystals by earlier calculations and learned potentials' estimates, so one may have been missed. Unmeasured cells that seem to be only the host with a little of the guest weren't counted."], "on HSE06": ["Our DFT code then relaxed the perfect cell and three of the defect's structures in HSE06, on the same lattice. The perfect cell's atoms hardly moved. The valence-band top is the perfect cell's highest level, moved by HSE06's step from its k-point to the true top, and the gap of 0.8 eV is HSE06's by our DFT code.", "At each structure's end our DFT code searched for a lower electronic state, with the net spin free. The atoms were held in that search, so it can miss a state that is lower only once they have moved. For the states that count it found none more than 0.03 eV lower.", "With r²SCAN, VASP also relaxed the states that are stable or nearly so in a larger supercell, of 128 atoms whose images lie 16.1 Å apart, and corrected them likewise. That changed their energies by +0.06 eV at +1, +0.04 eV at 0 and +0.03 eV at −1. In that cell they and the perfect crystal were last relaxed with four k-points in place of one, which by itself changed their energies by up to 0.04 eV. But at 0 the run with four can't be used, as it didn't finish, moved the far atoms too or brought one of the defect's levels into a band. So the energy there is less sure, and takes that change from the nearest charge that has its own. HSE06 wasn't run in that cell, and its energies at those charges are given the same changes. Any other charge takes the change of the nearest one that was repeated.", "As the Fermi level rises through the gap, the defect's charge goes from +1 to −1. (+1/−1) lies 0.45 eV above the valence-band top and 0.31 eV below the conduction-band bottom. It takes more than one electron at once (negative U), and there the charge 0 lies 0.24 eV higher.", "Counting from the valence-band top, the study from r²SCAN's energies, in the same gap, has (+1/−1) at 0.42 eV.", "At a charge of +1, it has 2 Ge at 1.66 Å. At a charge of −1, it has 1 Ge at 1.68 Å.", "The defect's own relaxation in HSE06 gained 0.00 eV at +1, 0.00 eV at 0 and 0.01 eV at −1.", "From H₂ gas at 1000 K and 1 bar, whatever else that would form, H⁺ costs 1.89 eV with the Fermi level at the valence-band top.", "The following capture's numbers are only for information, and aren't settled, since one of its two states isn't counted as stable. At a charge of 0 the defect can capture an electron from the conduction-band bottom, which frees 0.55 eV. The atoms then rearrange, by 8.4 amu^½ Å in mass-weighted distance, and give 1.12 eV to phonons, which is more than that, so it gives off no light. Of that relaxation, 0.04 eV is the correction for the cell's size. The motion and its forces are only those within the cell. An atom moves by 1.5 Å or more, even to the nearest copy of the final structure. Any error in HSE06's gap passes into these energies. So this capture's relaxation probably includes a step from one well to another, which one pair of parabolas doesn't describe, and no phonon energy, Huang–Rhys factor, barrier or width is given. The two charges' structures weren't found in matching places and orientations, and copies that are alike in the crystal can differ in energy in this supercell at its one k-point. So the final state was relaxed again from its copy nearest the initial structure, and ended 0.05 eV higher. The relaxation above is to the state as first found, and is unsure by at least that difference, which is 4% of it. This capture is at the level (0/−1), 0.21 eV above the valence-band top and 0.55 eV below the conduction-band bottom. That isn't among the levels above, since the state at a charge of 0 misses being stable by 0.24 eV where it comes nearest. In that state, with one unpaired electron and 47% of the atoms' spin on two Ge, it has 2 Ge at 1.67 Å."], "on DD-RSH-CAM": ["Our DFT code then relaxed the perfect cell and three of the defect's structures in DD-RSH-CAM, on the same lattice. The perfect cell's atoms hardly moved. The valence-band top is the perfect cell's highest level, moved by DD-RSH-CAM's step from its k-point to the true top, and the gap of 0.7 eV is DD-RSH-CAM's by our DFT code. DD-RSH-CAM's share of exact exchange falls from 100% at short range to 6% at long range, which is the inverse of the crystal's electronic permittivity, and is half way between at 0.4 Å.", "At each structure's end our DFT code searched for a lower electronic state, with the net spin free. The atoms were held in that search, so it can miss a state that is lower only once they have moved. For the states that count it found none more than 0.03 eV lower.", "With r²SCAN, VASP also relaxed the states that are stable or nearly so in a larger supercell, of 128 atoms whose images lie 16.1 Å apart, and corrected them likewise. That changed their energies by +0.06 eV at +1, +0.04 eV at 0 and +0.03 eV at −1. In that cell they and the perfect crystal were last relaxed with four k-points in place of one, which by itself changed their energies by up to 0.04 eV. But at 0 the run with four can't be used, as it didn't finish, moved the far atoms too or brought one of the defect's levels into a band. So the energy there is less sure, and takes that change from the nearest charge that has its own. DD-RSH-CAM wasn't run in that cell, and its energies at those charges are given the same changes. Any other charge takes the change of the nearest one that was repeated.", "As the Fermi level rises through the gap, the defect's charge goes from +1 to −1. (+1/−1) lies 0.35 eV above the valence-band top and 0.36 eV below the conduction-band bottom. It takes more than one electron at once (negative U), and there the charge 0 lies 0.28 eV higher.", "Counting from the valence-band top, the study from r²SCAN's energies, in HSE06's gap of 0.8 eV, has (+1/−1) at 0.42 eV. That puts (+1/−1) 0.34 eV below HSE06's conduction-band bottom.", "At a charge of +1, it has 2 Ge at 1.65 Å. At a charge of −1, it has 1 Ge at 1.70 Å.", "The defect's own relaxation in DD-RSH-CAM gained 0.01 eV at +1, 0.00 eV at 0 and 0.01 eV at −1.", "From H₂ gas at 1000 K and 1 bar, whatever else that would form, H⁺ costs 1.98 eV with the Fermi level at the valence-band top."]}, "run_times": ["HSE06 single point, with a search for lower states, in our DFT code (54 atoms): 16 s on one H100.", "HSE06 relaxation, with a search for lower states, in our DFT code (54 atoms): 14 s on one H200.", "HSE06 band edges of the host in our DFT code (2 atoms): 9 s on 16 vCPUs (AMD EPYC).", "HSE06 relaxation, with a search for lower states, in our DFT code, 4 runs (55 atoms): 536 to 1,025 s each on 8 vCPUs (AMD EPYC).", "DD-RSH-CAM single point, with a search for lower states, in our DFT code (54 atoms): 25 s on one H100.", "DD-RSH-CAM relaxation, with a search for lower states, in our DFT code (54 atoms): 15 s on one H100.", "DD-RSH-CAM band edges of the host in our DFT code (2 atoms): 11 s on 16 vCPUs (AMD EPYC).", "DD-RSH-CAM relaxation, with a search for lower states, in our DFT code, 3 runs (55 atoms): 681 to 1,275 s each on 8 vCPUs (AMD EPYC).", "HSE06 single point of a reference in our DFT code (2 atoms): 5 s on 8 vCPUs (AMD EPYC).", "HSE06 single point, with a search for lower states, in our DFT code (55 atoms): 11 s on one H200.", "DD-RSH-CAM single point of a reference in our DFT code (2 atoms): 10 s on 8 vCPUs (AMD EPYC).", "r²SCAN single point, with a search for lower states, in our DFT code, 3 runs (54 to 55 atoms): 68 to 76 s each on 8 vCPUs (AMD EPYC, Intel Xeon).", "r²SCAN single point of a reference in our DFT code (2 atoms): 4 s on 8 vCPUs (AMD EPYC)."]}